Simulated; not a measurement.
{"formula": "YOsH5", "space_group": "Cmcm", "property": "refractive index and optical absorption", "method": {"name": "r²SCAN by independent particles, moved to HSE06's gap, without excitons, local fields, phonons or spin–orbit coupling", "program": "dft", "known_error": "In our tests on 54 crystals with direct gaps over 1.2 eV, it missed the refractive index measured below the gap by 3% on average, while Abbe numbers were about a quarter too high, and absorption near the edge was often only half the measured."}, "notes": ["If p, d or f levels of Os form a band edge, spin–orbit coupling mixes them, which can shrink the spread between polarisations.", "If this gap lies between the filled and the empty d levels of Os, excitations within that shell can absorb light far below it.", "The onsets share the error of HSE06's gap. In our tests on 13 compounds of Ru, Rh or Os without moments, to which it gave under 2.3 eV, HSE06's gap was always wider than the measured one, by 0.35 eV on average.", "Coordinates of k are in the reciprocal axes of the conventional cell.", "The remaining notes are on the crystal's structure and ground state.", "The gap in r²SCAN is typically 20 to 30% too narrow, by our tests.", "With spin–orbit coupling a gap in r²SCAN is usually too narrow, so it needn't be nearer the real one than the gap without."], "caution": "Some of these results are doubtful; see the notes after them.", "values": {"refractive_index_at_long_wavelengths": 2.69, "electronic_permittivity": 7.23, "refractive_index_at_589_nm": 2.92, "refractive_index_at_589_nm_by_polarisation": {"along a": 2.75, "along b": 2.75, "along c": 3.23}, "birefringence_at_long_wavelengths": 0.249, "birefringence_at_589_nm": 0.481, "abbe_number": null, "onset_of_direct_absorption_at_1_per_μm_eV": 2.62, "onset_above_band_gap_eV": 0.08, "onset_of_direct_absorption_at_10_per_μm_eV": 2.66, "direct_absorption_at_589_nm_per_μm": 0, "efficiency_of_an_ideal_solar_cell_0.5_μm_thick_by_direct_absorption_percent": 10.0}, "structure": {"cell": {"a": 4.774, "b": 8.319, "c": 6.135}, "sites": [["Y", "4c", 0, 0.3309, 0.25], ["Os", "4a", 0, 0, 0], ["H", "4c", 0, 0.8894, 0.25], ["H", "16h", 0.2373, 0.3737, 0.5662]], "relaxed_in": "r²SCAN", "starting_structure": "a guess, made by putting other elements into another crystal's structure, and relaxing or resizing it with learned potentials"}, "ground_state": {"method": "r²SCAN", "program": "dft", "energy_above_hull_meV_per_atom": 0, "magnetic_order": "none"}, "notes_on_the_results": {"notes": ["Every transition is moved up by 0.76 eV, which makes the least direct gap 2.62 eV, as in HSE06. The band gap in HSE06 is 2.54 eV, and without phonons nothing is absorbed between the two.", "The transition across r²SCAN's least direct gap, at a point near k = (0.01, 0.03, 0.27), is allowed: its Kane energy 2|p|²/m is 1.61 eV, as a mean over polarisations (0.00 along a, 0.00 along b and 4.8 along c).", "Some polarisation reaches 1 per μm at 2.62 eV, and at 3.00 eV all of them do, a spread of 0.38 eV. By axis, it is first reached at 2.72 eV along a, 3.00 eV along b and 2.62 eV along c.", "Up to 10 eV, the mean ε₂, smoothed by 0.1 eV, has peaks of 6.8 at 4.2 eV and 9.6 at 6.1 eV.", "The mean index rises by 0.3689 from 656 to 486 nm, for an Abbe number of 5.2, which doesn't count, since the crystal absorbs at or near those wavelengths.", "Sunlight (AM1.5G) offers 5.7 mA/cm² above the band gap of 2.54 eV, of which a film 500 nm thick on a mirror, with no reflection at its front, absorbs 4.8 by direct transitions. With only the radiative loss of a perfect absorber with that gap, a film's efficiency would be 10.0%.", "Spin–orbit coupling, which is left out, narrows the least direct gap by 0.11 eV, and may move the onsets by as much."]}, "run_times": {"this_property": ["HSE06 single point with band energies (14 atoms, 90 k-points, bands at 7 k-points): 15 s on 16 vCPUs (Intel Xeon).", "r²SCAN single point with independent-particle optics (14 atoms, 144 k-points, 72-point k-mesh for the optics, 85 bands, k·p interpolation between the k-points): 45 s on 4 vCPUs (Intel Xeon).", "r²SCAN single point with independent-particle optics (14 atoms, 144 k-points, 1 k-point for the optics, 39 empty bands): 11 s on 4 vCPUs (Intel Xeon).", "Together these used 7.7 vCPU-minutes."]}}